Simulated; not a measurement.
{"formula": "K2LaPuS4", "space_group": "P2/m", "property": "refractive index and optical absorption", "method": {"name": "r²SCAN+rVV10 by independent particles, moved to HSE06's gap, without excitons, local fields, phonons or spin–orbit coupling", "program": "dft", "known_error": "We have no test on magnets, and in our tests on 54 other crystals with direct gaps over 1.2 eV, it missed the refractive index measured below the gap by 3% on average."}, "notes": ["Spin–orbit coupling, which is left out, splits a partly filled f shell, and may change the gap and this spectrum markedly.", "The onsets share the error of HSE06's gap. We have no test on such magnets, and in our tests on four magnetic dioxides of actinides HSE06 missed the measured gap by 0.3 eV on average.", "Coordinates of k are in the reciprocal axes of the conventional cell.", "The remaining notes are on the crystal's structure and ground state.", "A partly filled 5f shell has several states in r²SCAN, and a calculation can end in one that is up to 0.1 eV per atom above the lowest, with another gap and another ranking of the magnetic orders.", "r²SCAN puts the filled 5f levels of plutonium too high and the empty ones too low, so the real gap may be much wider than r²SCAN's.", "With spin–orbit coupling a gap in r²SCAN+rVV10 is usually too narrow, so it needn't be nearer the real one than the gap without.", "r²SCAN+rVV10 can choose the wrong magnetic order, or give one to a crystal that really has none."], "caution": "Some of these results are doubtful; see the notes after them.", "structure": {"cell": {"a": 7.266, "b": 4.221, "c": 7.64, "beta": 108.6}, "sites": [["K", "1a", 0, 0, 0], ["K", "1e", 0.5, 0.5, 0], ["La", "1f", 0, 0.5, 0.5], ["Pu", "1g", 0.5, 0, 0.5], ["S", "2m", 0.2437, 0, 0.711], ["S", "2n", 0.2713, 0.5, 0.2927]], "relaxed_in": "r²SCAN+rVV10", "starting_structure": "a calculated one from the Alexandria database"}, "values": {"refractive_index_at_long_wavelengths": 2.13, "electronic_permittivity": 4.52, "refractive_index_at_589_nm": 2.23, "refractive_index_at_589_nm_by_polarisation": {"nearly perpendicular to the ab plane": 2.08, "at 3° from a": 2.28, "along b": 2.32}, "birefringence_at_long_wavelengths": 0.176, "birefringence_at_589_nm": 0.243, "abbe_number": null, "onset_of_direct_absorption_at_1_per_μm_eV": 2.6, "onset_above_band_gap_eV": 0.38, "onset_of_direct_absorption_at_10_per_μm_eV": 3.51, "direct_absorption_at_589_nm_per_μm": 0, "efficiency_of_an_ideal_solar_cell_0.5_μm_thick_by_direct_absorption_percent": 9.7}, "ground_state": {"method": "r²SCAN+rVV10", "program": "dft", "energy_above_hull_meV_per_atom": 3, "magnetic_order": "ferromagnetic", "kind_of_order_is_decided_in_this_method": false}, "notes_on_the_results": {"notes": ["Every transition is moved up by 1.46 eV, which makes the least direct gap 2.28 eV, as in HSE06. The band gap in HSE06 is 2.22 eV, and without phonons nothing is absorbed between the two.", "The transition across r²SCAN+rVV10's least direct gap, at the zone-boundary point k = (0.5, 0.5, 0), is forbidden or nearly so: its Kane energy 2|p|²/m is under 0.01 eV. The first transition at that point whose mean Kane energy is 1 eV or more lies 1.49 eV higher.", "Direct absorption that is under 1 per μm, but can still matter in a thick piece, begins at the least direct gap of 2.28 eV.", "Some polarisation reaches 1 per μm at 2.48 eV, and at 2.84 eV all of them do, a spread of 0.36 eV. The first polarisation lies along b and the last perpendicular to the ab plane, 90° apart. In between, the strongest absorption falls back to 1.4 per μm, at 2.65 eV.", "Up to 9 eV, the mean ε₂, smoothed by 0.1 eV, has peaks of 1.8 at 4.4 eV, 5.4 at 6.3 eV and 6.7 at 8.5 eV.", "The mean index rises by 0.1101 from 656 to 486 nm, for an Abbe number of 11.2, which doesn't count, since the crystal absorbs at or near those wavelengths.", "Sunlight (AM1.5G) offers 10.2 mA/cm² above the band gap of 2.22 eV, of which a film 500 nm thick on a mirror, with no reflection at its front, absorbs 5.5 by direct transitions. With only the radiative loss of a perfect absorber with that gap, a film's efficiency would be 9.7%. That is as uncertain as the absorption near the edge.", "The shift exceeds the gap that it corrects, so the strength of the absorption near the edge is uncertain. Where that absorption is strong, the index is uncertain too, even at long wavelengths. In a magnet one shift for all transitions is crude, and those within an ion's own shell, which colour many such crystals, are missing. With Pu, spin–orbit coupling could lower the edge by anything from almost nothing to about 1.2 eV, and no value from this spectrum is corrected for that. If p, d or f levels of Pu form a band edge, spin–orbit coupling mixes them, which can brighten a weak or forbidden transition, though not one that parity forbids, and can shrink the spread between polarisations. r²SCAN+rVV10 misplaces the f levels of La and Pu, so the transitions from or to them are unreliable.", "The remaining notes are on the crystal's structure and ground state.", "The ground state's moments on plutonium are the spins alone, without the orbital moments that spin–orbit coupling brings. The real moments on plutonium, and their order, may be quite different, or they may vanish.", "The magnetic order is undecided, since the lowest states are too close to rank with confidence.", "The gap depends on the order: in r²SCAN+rVV10 and on the same k-points, another state, with opposed spins and no net moment, has a gap that is 0.25 eV wider."]}, "run_times": {"this_property": ["HSE06 single point with band energies, 2 runs (8 atoms, 45 k-points, bands at 8 k-points, spin-polarised): 5.2 to 5.3 min each on 16 vCPUs (Intel Xeon).", "PBEsol+U single point, 2 runs (8 atoms, 12 k-points, spin-polarised): 8 to 13 s each on 4 vCPUs (Intel Xeon).", "PBEsol+U search for the lowest filling of the orbitals (8 atoms, 12 k-points, spin-polarised, light settings): 28 s on 4 vCPUs (Intel Xeon).", "r²SCAN+rVV10 single point with independent-particle optics, 2 runs (8 atoms, 210 k-points, spin-polarised): 21 s (1 k-point for the optics, 37 empty bands) and 4.3 min (65 empty bands, k·p interpolation between the k-points) on 16 vCPUs.", "Together these used 4.1 vCPU-hours."]}}